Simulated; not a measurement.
{"formula": "BaClF", "space_group": "P4/nmm", "property": "sound speeds, the Debye temperature, and rough estimates of the thermal conductivity", "method": {"name": "Christoffel's equation for sound, starting from the crystal as relaxed in SCAN", "program": "VASP 6.6.1", "run_in": "SCAN", "by_quantity": ["Debye temperature, longitudinal speed of sound, transverse speed of sound: SCAN, from the elastic constants"], "in_general": "The elastic constants, from strained cells in the ground state's own method, give the speeds and the Debye temperature. Cahill's model gives the conductivity of a glass, and Slack's formula a rough one for the crystal, with no scattering calculated and the anharmonicity guessed from Poisson's ratio. In our test on 51 measured crystals, with r²SCAN's elastic constants, Slack's was typically off by a factor of 2.6, either way. The ground state's own program gives the stresses. Our own scripts fit the elastic constants to them, and apply the published formulas."}, "values": {"longitudinal_sound_speed_of_a_polycrystal_in_km/s": 4.17, "shear_sound_speed_of_a_polycrystal_in_km/s": 2.2, "Debye_mean_of_the_sound_speeds_in_km/s": 2.46, "highest_sound_speed_in_any_direction_in_km/s": 4.28, "lowest_sound_speed_in_any_direction_in_km/s": 1.94, "acoustic_impedance_of_a_polycrystal_in_MRayl": 19.1, "Debye_temperature_from_the_elastic_constants_in_K": 257, "least_lattice_thermal_conductivity_at_300_K_by_Cahill's_model_in_W/(m_K)": 0.56, "lattice_thermal_conductivity_at_300_K_by_Slack's_formula_in_W/(m_K)": 2.9}, "structure": {"origin_choice": 2, "cell": {"a": 4.392, "c": 7.222}, "sites": [["Ba", "2c", 0.25, 0.25, 0.204], ["Cl", "2c", 0.25, 0.25, 0.649], ["F", "2a", 0.75, 0.25, 0]], "relaxed_in": "SCAN", "starting_structure": "a measured one from the Crystallography Open Database"}, "notes_on_the_results": {"notes": ["Sound, from the elastic constants by VASP's SCAN: in a polycrystal 4.17 km/s lengthwise and 2.20 in shear, from a bulk modulus of 50.0 GPa, a shear modulus of 22.2 GPa and a density of 4.57 g/cm³. Its acoustic impedance is 19.1 MRayl.", "The three waves' speeds in km/s are 4.28, 2.36 and 2.24 along a; 3.82, 2.24 and 2.24 along c. Over all directions they range from 1.94 to 4.28.", "Debye temperature: 257 K, from a mean speed of 2.46 km/s, which is over the single crystal's directions and weights the slowest waves most.", "Cahill's model gives 0.56 W/(m K) at 300 K for the conductivity that its lattice would have as a glass, which is roughly the least that it could have.", "Slack's formula gives 2.9 W/(m K) at 300 K, for 6 atoms in the primitive cell and a Grüneisen parameter of 1.81, which is only guessed from Poisson's ratio, 0.31. No scattering of phonons was calculated."]}, "run_times": {"this_calculation": ["The learned potential PET-OMat, finite-difference Hessian to precondition DFT's relaxation, 5 runs (6 atoms): 11 to 12 s each on 4 vCPUs (AMD EPYC), summing to 56 s.", "VASP, SCAN relaxation in a fixed cell for the elastic constants, 2 runs (6 atoms, 128 k-points, 6 steps): 3.5 to 13 min each on 16 vCPUs (AMD EPYC).", "VASP, SCAN relaxation in a fixed cell for the elastic constants, 3 runs (6 atoms, 128 k-points): from 58 s (1 step) to 3.3 min (4 steps) on 4 vCPUs (Intel Xeon), summing to 7.0 min.", "Together these used 4.8 vCPU-hours."]}}